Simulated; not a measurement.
{"formula": "Sc3Ni7B2", "space_group": "R-3m", "property": "orbital make-up of the electronic states", "method": {"name": "r²SCAN, with Löwdin's projections of the states", "program": "our DFT code", "known_error": "In our tests on 61 crystals, our DFT code and VASP agreed within 0.05 eV on a centre and 1 point on a share nine times in ten, but another choice of orbitals often changes a share by 10 to 60% of itself, and typically moves a centre by 0.1 eV, or by 0.3 for an early metal's d and 0.7 for a metal's p."}, "notes": ["Our DFT code projects the states on free atoms' orbitals, made orthogonal by Löwdin's method, and our own script averages over energy, so counts and shares are approximate.", "A shell's centre is the mean energy of the middle 80% of its filled states, over all its element's atoms, and its marks are the means around their 10% and 90% points. Its count includes its share of the bonds, so a formally empty shell has one too.", "Energies are from the Fermi level, and states are counted down to −12 eV, or −17 for Sc 3d and B 2p. A shell may have gaps between its marks, so its centre is a mean and needn't be a level. Weight in a distant band can pull a mark far out, and the centre too.", "Densities of states are of both spins, and are converged to about 5%, except beside narrow peaks and in dips. Those at the Fermi level are averaged over about 0.1 eV, so beside a steep edge they take in its tail.", "The rest of the states lies in shells that aren't named, such as most elements' outer s, or in no orbital, as between the atoms. Most metals' empty p shells aren't projected on, so their neighbours' counts and shares take in part of that weight.", "The d shell of Sc is wide enough to take in part of the neighbours' states, so its weight in the filled states and at the Fermi level can be too high."], "caution": "The crystal's structure or ground state is in some doubt; see the notes after the results.", "structure": {"cell": {"a": 4.894, "c": 20.687}, "sites": [["Sc", "3a", 0, 0, 0], ["Sc", "6c", 0, 0, 0.1437], ["Ni", "3b", 0, 0, 0.5], ["Ni", "18h", 0.1661, 0.8339, 0.4025], ["B", "6c", 0, 0, 0.3328]], "relaxed_in": "r²SCAN", "starting_structure": "a calculated one from the Alexandria database"}, "values": {"filled_shells": {"Sc 3d": {"electrons_per_atom": 1.9, "centre_eV": -2.48, "lower_mark_eV": -5.0, "upper_mark_eV": -0.5}, "Ni 3d": {"electrons_per_atom": 8.8, "centre_eV": -2.54, "lower_mark_eV": -4.3, "upper_mark_eV": -1.2}, "B 2p": {"electrons_per_atom": 2.8, "centre_eV": -4.68, "lower_mark_eV": -7.0, "upper_mark_eV": -1.3}}, "states_at_the_fermi_level_per_eV_per_atom": 0.6, "mean_states_per_eV_per_atom_in_ranges_from_the_fermi_level": {"−1.5 to 0 eV": 0.77, "−0.3 to 0 eV": 0.46, "0 to 0.3 eV": 0.66, "0 to 1.5 eV": 0.82}, "shares_at_the_fermi_level_percent": {"Ni 3d": 51, "Sc 3d": 24, "B 2p": 8, "the rest": 16}, "states_at_the_fermi_level_per_eV_per_atom_of_its_element": {"Sc 3d": 0.57, "Ni 3d": 0.52, "B 2p": 0.3}}, "ground_state": {"method": "r²SCAN", "program": "our DFT code", "energy_above_hull_meV_per_atom": 7, "magnetic_order": "none"}, "notes_on_the_results": {"notes": ["Within 1.5 eV of the Fermi level the density of states, per eV and atom and averaged over about 0.1 eV, is highest (1.64) at the lower end of that range. Within 1.5 eV of the Fermi level it is lowest (0.26) at −0.60 eV.", "The remaining notes are on the crystal's structure and ground state.", "The crystal lies 7 meV per atom above another structure of this formula, one built by analogy with a form of Lu₃Ni₇B₂, in space group P6_3/mmc."]}, "run_times": {"this_property": ["Our DFT code, r²SCAN single point with density of states (12 atoms, 9×9×9 k-mesh, 16×16×16 k-mesh for the density of states): 34 s on 16 vCPUs (AMD EPYC)."]}}